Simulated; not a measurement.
{"formula": "C22H30O4S2Si2", "space_group": "P-1", "property": "refractive index and optical absorption", "method": {"name": "r²SCAN+rVV10 by independent particles, moved to HSE06's gap, without excitons, local fields, phonons or spin–orbit coupling", "program": "dft", "known_error": "In our tests on three crystals of molecules or rare-gas atoms the refractive index was 6 to 9% too high, partly because their relaxed cells are denser than the measured ones."}, "notes": ["Local fields, which are strong in a molecule or a molecular ion, would lower the index most along its bonds, and can halve the birefringence, though they hardly changed a carbonate's.", "The onsets rest on HSE06's gap, which is too narrow in such crystals, and leave out excitons, which lower a real edge and so take back much of that error, or reverse it. In our two tests, that gap lay 0.3 and 0.4 eV above the measured edge of absorption.", "Coordinates of k are in the reciprocal axes of the conventional cell.", "The remaining notes are on the crystal's structure and ground state.", "In a crystal of molecules, the gap in r²SCAN+rVV10 was typically 35 to 45% narrower than by G₀W₀ in our tests."], "caution": "The crystal's structure or ground state is in some doubt; see the notes after the results.", "structure": {"cell": {"a": 5.631, "b": 9.516, "c": 11.12, "alpha": 86.59, "beta": 82.04, "gamma": 86.68}, "sites": [["H", "2i", -0.083, 0.1806, 0.175], ["H", "2i", 0.0771, 0.0313, 0.7101], ["H", "2i", 0.0262, 0.3425, 0.4616], ["H", "2i", 0.1876, 0.5019, 0.0345], ["H", "2i", 0.0787, 0.8383, 0.1307], ["H", "2i", 0.2597, 0.6795, 0.8847], ["H", "2i", 0.3357, 0.7427, 0.7337], ["H", "2i", 0.2895, 0.4253, 0.3957], ["H", "2i", 0.2497, 0.2469, 0.367], ["H", "2i", 0.4063, 0.4975, 0.1356], ["H", "2i", 0.3295, 0.3399, 0.0776], ["H", "2i", 0.3818, 0.9125, 0.5691], ["H", "2i", 0.3414, 0.7222, 0.1001], ["H", "2i", 0.4338, 0.7043, 0.471], ["H", "2i", 0.3032, 0.8782, 0.0046], ["Si", "2i", 0.0196, 0.4082, 0.2408], ["C", "2i", 0.0396, 0.0165, 0.619], ["C", "2i", 0.1847, 0.7208, 0.8036], ["C", "2i", 0.1767, 0.9307, 0.4188], ["C", "2i", 0.158, 0.3505, 0.38], ["C", "2i", 0.1744, 0.4331, 0.7216], ["C", "2i", 0.2127, 0.949, 0.539], ["C", "2i", 0.2577, 0.4422, 0.1099], ["C", "2i", 0.2698, 0.8308, 0.0968], ["C", "2i", 0.328, 0.3444, 0.684], ["C", "2i", 0.3624, 0.856, 0.3375], ["C", "2i", 0.4876, 0.7405, 0.3767], ["O", "2i", 0.3156, 0.0987, 0.8544], ["O", "2i", 0.3383, 0.0733, 0.1829], ["S", "2i", 0.4308, 0.9284, 0.1849]], "relaxed_in": "r²SCAN+rVV10", "starting_structure": "a measured one from the Crystallography Open Database"}, "values": {"refractive_index_at_long_wavelengths": 1.8, "electronic_permittivity": 3.28, "refractive_index_at_589_nm": 1.9, "refractive_index_at_589_nm_by_polarisation": {"at 43° from b": 1.61, "at 13° from c": 1.71, "at 48° from b": 2.37}, "birefringence_at_long_wavelengths": 0.536, "birefringence_at_589_nm": 0.762, "abbe_number": 7.9, "onset_of_direct_absorption_at_1_per_μm_eV": 3.25, "onset_above_band_gap_eV": 0.0, "onset_of_direct_absorption_at_10_per_μm_eV": 3.25, "direct_absorption_at_589_nm_per_μm": 0, "efficiency_of_an_ideal_solar_cell_0.5_μm_thick_by_direct_absorption_percent": 1.3}, "ground_state": {"method": "r²SCAN+rVV10", "program": "dft", "energy_above_hull_meV_per_atom": 332, "magnetic_order": "none"}, "notes_on_the_results": {"notes": ["Every transition is moved up by 0.67 eV, which makes the least direct gap 3.25 eV, as in HSE06. That is also its band gap.", "The transition across r²SCAN+rVV10's least direct gap, at the zone-boundary point k = (0.5, 0, 0), is allowed: its Kane energy 2|p|²/m is 2.40 eV, as a mean over polarisations.", "Some polarisation reaches 1 per μm at 3.25 eV, and each has done so by 4.58 eV. But they don't all reach it at once until 5.49 eV.", "Up to 10 eV, the mean ε₂, smoothed by 0.1 eV, has peaks of 9.1 at 3.3 eV, 2.2 at 4.5 eV and 3.0 at 6.8 eV.", "The mean indices, the absorption, its onsets and the efficiency are from n and k averaged over the three principal polarisations, whose permittivities are the eigenvalues of the complex tensor. The electronic permittivity is the mean of those eigenvalues in the static limit, and so needn't be the mean index squared.", "At photon energies where a polarisation has a negative ε₁ and an ε₂ under 0.05, it reflects light and hardly absorbs it, so its k counts as zero in the absorption, the onsets and the efficiency. That holds for a uniform film, and for these smeared lines, which have no far tails. Lines with tails could absorb much of that light, and so could a film of very fine grains, unless all three ε₁ are negative. Counting that k would raise the efficiency from 1.3 to 2.5%.", "The remaining notes are on the crystal's structure and ground state.", "The crystal's relaxation moved far from the starting structure.", "Its volume ends 6% smaller and its cell's b ends 8% shorter than in the measured structure from which it began. The calculation leaves out thermal and zero-point expansion."]}, "run_times": {"this_property": ["HSE06 single point with band energies (60 atoms, 16 k-points, bands at 4 k-points): 56 s on 32 vCPUs (Intel Xeon).", "r²SCAN+rVV10 single point with independent-particle optics (60 atoms, 36 k-points, 18-point k-mesh for the optics, 225 bands, k·p interpolation between the k-points): 32 s on 16 vCPUs (AMD EPYC).", "r²SCAN+rVV10 single point with independent-particle optics (60 atoms, 36 k-points, 1 k-point for the optics, 84 empty bands): 23 s on 16 vCPUs (AMD EPYC).", "Together these used 45 vCPU-minutes."]}}